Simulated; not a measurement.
{"formula": "ZrPO4", "space_group": "Cm", "property": "phonon spectrum", "method": {"name": "harmonic phonons by finite displacements in r²SCAN", "program": "The DFT code for the forces and phonopy 4.13 for the interpolation, with our own scripts for the force constants and sums", "known_error": "In our tests of r²SCAN on insulators without moments, the highest optical frequency at Γ, without any longitudinal shift, was typically 1.3% from the measured one (91 crystals) and the entropy at 298 K 1.2% (62), with nine in ten within about 6 and 4%, but one soft polar mode was 30% too low."}, "notes": ["The force constants are from frozen waves at 6 distinct wavevectors, on a superlattice that is at least 10 Å across.", "The LO–TO splitting is from Born charges and ε∞ found by perturbation theory with r²SCAN.", "The optical frequencies at Γ are without the shift of the longitudinal modes.", "The sums over the modes are given whether or not the crystal survives to each temperature, and leave out anharmonicity and thermal expansion.", "An instability between the calculated wavevectors could be missed, as could a weak one to a uniform strain.", "The Debye temperature is that of a Debye spectrum with the same mean frequency, and can lie far from the usual one, which rests on the sound waves.", "The dispersion's lines are in the reciprocal axes of the conventional cell, and run from Γ up to the wave that doubles the primitive cell. A point with * is interpolated, which is least sure for the lowest branches, and can make a real mode imaginary. At ζ = 0 the longitudinal modes have their shift for that direction.", "Wavevectors q are in the reciprocal axes of the conventional cell.", "The remaining notes are on the crystal's structure and ground state.", "The gap in r²SCAN is typically 20 to 30% too narrow, by our tests."], "structure": {"cell": {"a": 8.565, "b": 6.599, "c": 6.185, "beta": 109.15}, "sites": [["Zr", "2a", 0, 0, 0], ["Zr", "2a", 0.4733, 0, 0.2311], ["P", "2a", 0.5508, 0, 0.7903], ["P", "2a", 0.9175, 0, 0.429], ["O", "2a", 0.0234, 0, 0.6782], ["O", "2a", 0.239, 0, 0.1656], ["O", "2a", 0.7348, 0, 0.3938], ["O", "2a", 0.7423, 0, 0.8785], ["O", "4b", -0.0001, 0.3249, 0.943], ["O", "4b", 0.4681, 0.3206, 0.3028]], "relaxed_in": "r²SCAN", "starting_structure": "a calculated one from the Alexandria database"}, "values": {"has_imaginary_modes": false, "highest_frequency_cm-1": 1214, "optical_frequencies_at_gamma_cm-1": [74, 135, 161, 167, 194, 205, 209, 220, 221, 244, 266, 283, 332, 332, 347, 352, 373, 383, 440, 442, 519, 554, 593, 610, 636, 713, 748, 840, 954, 1005, 1028, 1080, 1138], "highest_longitudinal_frequency_at_gamma_cm-1": 1214, "frequencies_at_zone_boundary_cm-1": {"q = (0, 0, 1/2)": [48, 54, 89, 108, 136, 146, 167, 174, 197, 200, 220, 253, 256, 284, 288, 332, 345, 355, 367, 380, 406, 442, 445, 519, 550, 595, 620, 631, 713, 797, 851, 954, 1003, 1032, 1095, 1192], "q = (1/2, 1/2, 1/2)": [55, 100, 118, 136, 165, 178, 181, 195, 202, 213, 233, 246, 263, 283, 295, 310, 331, 343, 363, 387, 396, 436, 455, 522, 550, 591, 614, 648, 723, 783, 848, 988, 1009, 1024, 1125, 1153], "q = (1, 0, 0)": [66, 67, 98, 143, 148, 186, 186, 200, 201, 212, 228, 245, 253, 254, 274, 320, 326, 346, 350, 354, 387, 430, 450, 535, 558, 602, 619, 642, 716, 736, 896, 958, 1022, 1029, 1107, 1179], "q = (1/2, 1/2, 0)": [99, 109, 116, 127, 147, 164, 176, 188, 201, 208, 230, 244, 261, 275, 282, 303, 328, 341, 364, 375, 399, 433, 453, 524, 551, 597, 631, 633, 721, 794, 877, 996, 1018, 1026, 1096, 1167], "q = (1, 0, 1/2)": [107, 116, 124, 143, 160, 162, 172, 172, 202, 221, 248, 251, 251, 269, 281, 322, 333, 348, 361, 364, 370, 444, 455, 533, 554, 592, 620, 645, 716, 738, 887, 957, 1005, 1036, 1141, 1158]}, "dispersion_cm-1": {"(ζ, 0, 0)": {"ζ = 0": [0, 0, 0, 74, 135, 163, 170, 194, 206, 209, 221, 221, 245, 283, 313, 332, 341, 351, 361, 373, 383, 441, 453, 520, 554, 594, 623, 636, 713, 812, 916, 954, 1016, 1037, 1096, 1207], "ζ = 1/2*": [30, 51, 114, 117, 149, 155, 163, 196, 196, 211, 219, 236, 245, 267, 282, 326, 328, 342, 357, 388, 390, 434, 455, 529, 557, 598, 626, 637, 714, 772, 899, 956, 1022, 1040, 1103, 1194], "ζ = 1": [66, 67, 98, 143, 148, 186, 186, 200, 201, 212, 228, 245, 253, 254, 274, 320, 326, 346, 350, 354, 387, 430, 450, 535, 558, 602, 619, 642, 716, 736, 896, 958, 1022, 1029, 1107, 1179]}, "(0, ζ, 0)": {"ζ = 0": [0, 0, 0, 74, 135, 161, 167, 195, 205, 213, 220, 244, 266, 270, 298, 332, 347, 352, 353, 383, 397, 440, 448, 519, 557, 593, 610, 636, 748, 792, 840, 1005, 1028, 1033, 1080, 1138], "ζ = 1/2*": [91, 105, 115, 135, 153, 171, 186, 192, 200, 216, 231, 249, 258, 270, 281, 314, 329, 343, 346, 375, 391, 432, 447, 528, 552, 599, 623, 640, 726, 787, 867, 994, 1017, 1032, 1095, 1153], "ζ = 1": [66, 67, 98, 143, 148, 186, 186, 200, 201, 212, 228, 245, 253, 254, 274, 320, 326, 346, 350, 354, 387, 430, 450, 535, 558, 602, 619, 642, 716, 736, 896, 958, 1022, 1029, 1107, 1179]}, "(0, 0, ζ)": {"ζ = 0": [0, 0, 0, 74, 135, 162, 168, 194, 208, 209, 221, 227, 246, 276, 283, 332, 339, 348, 373, 383, 421, 441, 445, 519, 554, 593, 625, 636, 713, 799, 849, 954, 1009, 1031, 1090, 1195], "ζ = 1/4*": [40, 42, 75, 79, 136, 156, 177, 180, 190, 205, 219, 243, 256, 276, 284, 332, 343, 349, 368, 397, 406, 443, 443, 519, 552, 594, 623, 633, 713, 798, 850, 954, 1006, 1031, 1093, 1194], "ζ = 1/2": [48, 54, 89, 108, 136, 146, 167, 174, 197, 200, 220, 253, 256, 284, 288, 332, 345, 355, 367, 380, 406, 442, 445, 519, 550, 595, 620, 631, 713, 797, 851, 954, 1003, 1032, 1095, 1192]}}, "density_of_states": {"bin_width_cm-1": 100, "percent_of_modes": [5, 19, 18, 16, 6, 8, 6, 5, 3, 3, 6, 5, 0]}, "mean_frequency_cm-1": 455, "mean_frequency_by_element_cm-1": {"Zr": 229, "P": 570, "O": 484}, "debye_temperature_of_the_mean_frequency_K": 874, "widest_gap_cm-1": 60, "branch_groups": [{"branches": 23, "range_cm-1": [0, 458], "kinetic_energy_percent": {"O": 64, "Zr": 25, "P": 11}}, {"branches": 1, "range_cm-1": [518, 535], "kinetic_energy_percent": {"O": 65, "P": 31}}, {"branches": 1, "range_cm-1": [550, 558], "kinetic_energy_percent": {"O": 66, "P": 32}}, {"branches": 1, "range_cm-1": [586, 602], "kinetic_energy_percent": {"O": 69, "P": 27}}, {"branches": 2, "range_cm-1": [610, 671], "kinetic_energy_percent": {"O": 66, "P": 32}}, {"branches": 3, "range_cm-1": [713, 917], "kinetic_energy_percent": {"O": 80, "P": 18}}, {"branches": 3, "range_cm-1": [954, 1041], "kinetic_energy_percent": {"O": 78, "P": 22}}, {"branches": 2, "range_cm-1": [1080, 1214], "kinetic_energy_percent": {"O": 66, "P": 34}}], "zero_point_energy_meV_per_atom": 84.7, "vibrational_free_energy_meV_per_atom": {"50 K": 85, "100 K": 83, "200 K": 76, "298 K": 62, "600 K": -14, "1000 K": -168}, "vibrational_entropy_J_per_K_mol_atoms": {"50 K": 0.9, "100 K": 3.9, "200 K": 10.8, "298 K": 16.9, "600 K": 30.7, "1000 K": 42.4}, "isochoric_heat_capacity_J_per_K_mol_atoms": {"50 K": 2.2, "100 K": 6.8, "200 K": 13.3, "298 K": 17.0, "600 K": 22.0, "1000 K": 23.7}, "isochoric_specific_heat_at_298_K_J_per_g_K": 0.548, "mean_on_site_force_constant_N_per_m": {"Zr": 377, "P": 792, "O": 312}, "rms_displacement_along_one_axis_at_298_K_Å": {"Zr": 0.073, "P": 0.074, "O": 0.1}, "rms_displacement_along_one_axis_at_0_K_Å": {"Zr": 0.034, "P": 0.04, "O": 0.06}, "rms_displacement_by_axis_at_298_K_Å": {"Zr": {"a": 0.06, "b": 0.063, "c": 0.09}, "P": {"a": 0.067, "b": 0.069, "c": 0.082}, "O": {"a": 0.091, "b": 0.1, "c": 0.105}}}, "ground_state": {"method": "r²SCAN", "program": "dft", "energy_above_hull_meV_per_atom": 101, "magnetic_order": "none"}, "notes_on_the_results": {"notes": ["The zone's boundary is listed only where a wave doubles the cell. The softest mode there has 75% of its kinetic energy on O and 16% on Zr. O moves furthest."]}, "run_times": {"this_property": ["r²SCAN single point, 183 runs: from 8 s (12 atoms, 72 k-points) to 51 s (24 atoms, 36 k-points) on 4 vCPUs, summing to 72 min.", "r²SCAN DFPT permittivity and Born charges with their ground state (12 atoms, 60 k-points, further k-points of its own for the field's response): 9 s on 16 vCPUs (AMD EPYC).", "phonopy, phonon spectrum and thermal properties from given force constants (12 atoms): 3 s on 4 vCPUs (AMD EPYC).", "phonopy, phonon density of states from given force constants (12 atoms): 2 s on 4 vCPUs (AMD EPYC).", "phonopy, phonon dispersion from given force constants (12 atoms): 2 s on 4 vCPUs (AMD EPYC).", "Together these used 4.8 vCPU-hours."]}}